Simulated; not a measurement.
{"formula": "In2S3", "space_group": "I4_1/amd", "property": "point defect", "of": {"defect": "O on S's site", "site": ["S", "16h", 0, 0.0118, 0.0778]}, "method": {"name": "HSE06 supercell at one k-point, with the atoms held where r²SCAN left them after a search in PBEsol, and corrected for its size", "program": "VASP 6.6.1, with our DFT code for the band gap and the permittivities, and pydefect 0.10.1 for the correction", "known_error": "This sort of defect wasn't checked systematically, but donors' levels deeper than 0.1 eV were 0.3 eV from measured ones on average, and anion vacancies' 0.5 eV."}, "notes": ["An electron that might trap itself beside it wasn't sought.", "The remaining notes are on the crystal's structure and ground state.", "The gap in r²SCAN is typically 20 to 30% too narrow, by our tests."], "caution": "Some of these results are doubtful; see the notes after them.", "values": {"stable_charges": null, "transition_levels": null}, "structure": {"origin_choice": 2, "cell": {"a": 7.678, "c": 32.653}, "sites": [["In", "8c", 0, 0, 0], ["In", "8e", 0, 0.25, 0.2045], ["In", "16h", 0, 0.018, 0.6679], ["S", "16h", 0, 0.0066, 0.7493], ["S", "16h", 0, 0.0118, 0.0778], ["S", "16h", 0, 0.0217, 0.4129]], "relaxed_in": "r²SCAN", "starting_structure": "a measured one from the Crystallography Open Database"}, "ground_state": {"method": "r²SCAN", "program": "our DFT code", "energy_above_hull_meV_per_atom": 0, "magnetic_order": "none"}, "notes_on_the_results": {"notes": ["Charges from +2 to −2 were calculated, in a supercell of 80 atoms whose images lie 10.9 Å apart. There, at one mean-value k-point, away from Γ, VASP relaxed 18 defect structures with PBEsol, and then, with r²SCAN, the best at each charge that the defect held. A relaxation stops, often at its first step in the second functional, once it is predicted to gain under 4 meV more in the first or 8 meV in the second, and that gain is counted. One that runs out of steps may have up to 50 meV left. The size correction (after Kumagai and Oba) uses a static permittivity of 12.2 to 12.8 by axis. Of three sites it is on the one that is lowest at a charge of 0, by 0.01 and 0.31 eV in PBEsol. Its other charges were started only there, and on another site its levels may differ.", "VASP then ran HSE06 on three of the defect's structures and on the perfect cell, with the atoms held. Those are the states that were stable in r²SCAN or might become so, and the hybrid hasn't tested any other charge. The valence-band top is the perfect cell's highest level, moved by r²SCAN's step from its k-point to the true top, and the gap of 1.9 eV is HSE06's by our DFT code.", "Its levels in HSE06 aren't settled, since the study in r²SCAN, with self-interaction taken out, traps a hole on it, and the hybrid binds it less than that study does, and by under 0.6 eV if at all, on a structure from that study.", "Counting from the valence-band top, the study from r²SCAN's energies, in the same gap, has (+1/0) at 0.39 eV. That study's energy at a charge of +1 isn't plain r²SCAN's, whose self-interaction tends to spread a carrier. The trapped hole's energy is taken from its orbital, as calculated in the same structure without that carrier. Not all of that study's levels are settled.", "These further numbers aren't settled. By HSE06's own states, at +2, +1 and 0, the metastable (+1/0) lies 0.22 eV above the valence-band top, and (+2/0) lies 0.31 eV above the valence-band top."]}, "run_times": {"this_property": ["Our DFT code, r²SCAN single point (40 atoms, 9 k-points): 25 s on 4 vCPUs (Intel Xeon Platinum 8259CL).", "Our DFT code, HSE06 single point with band energies (40 atoms, 9 k-points, bands at 1 k-point): 75 s on 32 vCPUs (AMD EPYC).", "Our DFT code, r²SCAN single point with band energies (40 atoms, 25 k-points, bands at 4 k-points): 55 s on 4 vCPUs (Intel Xeon Platinum 8259CL).", "Our DFT code, r²SCAN DFPT Γ-point phonons, permittivity and Born charges with their ground state (40 atoms, 25 k-points, further k-points of its own for the field's response): 10 s on one H100 GPU.", "pydefect, finite-size charge corrections, 22 runs: 2 to 8 s each on 4 vCPUs (AMD EPYC), summing to 82 s.", "Its runs, timed or not, include those on the perfect crystal, and the semilocal search for the defect's structures."]}}